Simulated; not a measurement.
{"formula": "Cu2B2SeS3", "space_group": "C2", "property": "point defect", "of": {"defect": "F on Se's site"}, "method": {"name": "r²SCAN supercell at one k-point, searched from several starting structures in PBEsol, corrected for its size, and set against HSE06's band edges", "program": "VASP 6.6.1, with our DFT code for the band edges and the permittivity, and pydefect 0.10.1 for the correction", "known_error": "Twenty donors' levels were 0.15 eV from measured ones on average, but the seven deeper than 0.1 eV were 0.4 off and the worst 1.4; formation energies were 0.5 eV off for Schottky and Frenkel pairs, nearly all in halides, and a like calculation of neutral oxygen vacancies was 0.8 eV off."}, "notes": ["Charges from +1 to −3 were calculated, in a supercell of 64 atoms whose images lie 10.2 Å apart. There, at one mean-value k-point, away from Γ, VASP relaxed 20 defect structures with PBEsol, and then, with r²SCAN, the best at each charge that the defect held. A relaxation stops, often at its first step in the second functional, once it is predicted to gain under 4 meV more in the first or 8 meV in the second, and that gain is counted. One that runs out of steps may have up to 50 meV left. The size correction (after Kumagai and Oba) uses a static permittivity of 9.2 to 9.5 by axis.", "F₂ is taken as no richer than at 1000 K and 1 bar, and all else is at 0 K.", "The remaining notes are on the crystal's structure and ground state.", "r²SCAN puts Cu's and Ag's filled d levels too high, so such a compound's gap is typically 0.6 to 1.1 eV too narrow, and can close."], "caution": "Some of these results are doubtful; see the notes after them.", "values": {"host_band_gap_eV": 2.57, "stable_charges": [1, 0, -1, -2, -3], "transition_levels": [{"charges": "+1/0", "above_valence_band_eV": 1.53, "below_conduction_band_eV": 1.04}, {"charges": "0/-1", "above_valence_band_eV": 1.82, "below_conduction_band_eV": 0.75}, {"charges": "-1/-2", "above_valence_band_eV": 2.39, "below_conduction_band_eV": 0.18}, {"charges": "-2/-3", "above_valence_band_eV": 2.51, "below_conduction_band_eV": 0.06}], "formation_energy_with_fermi_level_at_valence_band_top_eV": {"+1": 0.7, "0": 2.23, "-1": 4.05, "-2": 6.44, "-3": 8.95}, "formation_energy_with_fermi_level_in_mid_gap_eV": 1.99, "growth_for_these_energies": {"favours_the_defect": "most", "chemical_potentials_from_elements_at_0_K_eV": {"F": -3.9, "Se": -0.25}, "in_equilibrium_with": ["the phases into which the crystal would decompose, in its place", "solid BS from our own calculations", "solid CuBS₂ from the Materials Project", "solid Cu₃BSe₄ from Alexandria", "solid BF₃ from the Materials Project", "solid CuB₄S₂ from our own calculations"]}, "unpaired_electrons": {"+1": 0, "0": 1, "-1": 0, "-2": 1, "-3": 0}, "capture_of_a_carrier": {"charge_before": 0, "captures": "hole", "zero_phonon_line_eV": 1.53, "relaxation_energy_eV": 0.3, "mean_phonon_energy_meV": 53, "huang_rhys_factor": 5.7, "classical_barrier_to_nonradiative_capture_eV": 1.25, "emission_peak_if_radiative_eV": 1.23, "emission_width_at_300_K_eV": 0.34}}, "structure": {"cell": {"a": 10.436, "b": 5.014, "c": 5.116, "beta": 118.37}, "sites": [["Cu", "4c", 0.1335, 0, 0.8728], ["B", "4c", 0.1283, 0.5226, 0.3879], ["Se", "2a", 0, 0.3104, 0], ["S", "2b", 0, 0.7168, 0.5], ["S", "4c", 0.2499, 0.7674, 0.3059]], "relaxed_in": "r²SCAN", "starting_structure": "a calculated one from the Open Quantum Materials Database"}, "ground_state": {"method": "r²SCAN", "program": "our DFT code", "energy_above_hull_meV_per_atom": 21, "magnetic_order": "none"}, "notes_on_the_results": {"notes": ["Aligned by the mean electrostatic potential, HSE06's valence-band top lies 0.67 eV below r²SCAN's, and its conduction-band bottom 0.08 eV above r²SCAN's, whose gap is 1.82 eV with the supercell's settings. Unless it is said below, a deep level stays put while those edges move, so its depth changes by that edge's shift.", "At a charge of +1, it has 1 B at 1.38 Å, where Se had 2 B at 2.08 Å and 2 Cu at 2.38 Å (of which 2 Cu are now 2.91 to 2.97 Å away and 1 B is now 3.10 Å away), and lies 0.7 Å off the site. At a charge of 0, with one unpaired electron and 59% of the atoms' spin on one B, it has 1 B at 1.38 Å, where Se had 2 B at 2.08 Å and 2 Cu at 2.38 Å (of which 2 Cu are now 2.90 Å away and 1 B is now 2.91 Å away), and lies 0.7 Å off the site. At a charge of −1, it has 1 B at 1.38 Å and 2 Cu at 2.31 to 2.51 Å, where Se had 2 B at 2.08 Å and 2 Cu at 2.38 Å (of which 1 B is now 2.86 Å away), and lies 1.0 Å off the site, and 2 Cu atoms have moved 1.2 to 1.5 Å off their sites. At a charge of −2, with one unpaired electron and 36% of the atoms' spin on one B, it has 1 B at 1.37 Å and 1 Cu at 2.25 Å, where Se had 2 B at 2.08 Å and 2 Cu at 2.38 Å (of which 1 Cu is now 2.72 Å away and 1 B is now 2.78 Å away), and lies 1.0 Å off the site, and one Cu atom has moved 1.5 Å towards the defect's site. At a charge of −3, it has 1 B at 1.39 Å and 1 Cu at 2.54 Å, where Se had 2 B at 2.08 Å and 2 Cu at 2.38 Å (of which 1 Cu is now 2.79 Å away and 1 B is now 2.77 Å away), and lies 1.1 Å off the site, and one B atom has moved 1.9 Å towards the defect's site.", "These energies put the crystal 21 meV per atom above its competing phases of other formulas, which is within the functional's error, so it is taken as level with them, which narrows the chemical potentials' range or fixes them.", "At a charge of 0 the defect can capture a hole from the valence-band top, which frees 1.53 eV. The atoms then move, by 2.0 amu^½ Å in mass-weighted distance, and give 0.30 eV to phonons, so the emission peaks at 1.23 eV. Of that relaxation, 0.03 eV is the correction for the cell's size, mostly for the ions' polarisation beyond it. The motion and its forces are only those within the cell. By the forces that set off that motion, the phonons' mean energy is 53 meV, and so the Huang–Rhys factor is 5.7. That makes the band 0.30 eV wide at half its height in the cold, and 0.34 eV at 300 K. The two states' parabolas cross 1.2 eV up, which is the classical barrier to capture without light. Any error in HSE06's gap passes into these energies. Stiff modes rule the phonons' mean energy, so the Huang–Rhys factor is a lower bound. In our tests in GaN, this method's emission peaks were 0.15 to 0.9 eV too low.", "That near the conduction-band bottom, and at so high a charge, (−1/−2) and (−2/−3) may not lie in the gap at all, given the error of the correction for the cell's size.", "The size correction reaches 1.9 eV, so the energy at a charge of −3 is less sure. The level (−2/−3) lies inside r²SCAN's own conduction band, and would leave the gap if it moved with that edge to HSE06's. The charge −2 is stable by only 0.06 eV, which is within this method's error, so it may not be stable at all. Only the nearest neighbours are listed, so longer bonds may be left out. HSE06 often makes so wide a gap too narrow, by a few tenths of an eV or, in the widest, by over 2 eV, so levels may lie further from one edge or both than is given, and one just inside the true gap may be missed. The edges' error also passes into the formation energies of charged states, and of those with a shallow or localised carrier."]}, "run_times": {"this_property": ["Our DFT code, r²SCAN single point (8 atoms, 75 k-points): 9 s on 4 vCPUs (AMD EPYC).", "Our DFT code, HSE06 single point with band energies (8 atoms, 75 k-points, bands at 3 k-points): 45 s on 16 vCPUs (AMD EPYC).", "Our DFT code, r²SCAN single point with band energies (8 atoms, 180 k-points, bands at 4 k-points): 15 s on 4 vCPUs (AMD EPYC).", "Our DFT code, r²SCAN DFPT Γ-point phonons, permittivity and Born charges with their ground state (8 atoms, 128 k-points, further k-points of its own for the field's response): 28 s on 16 vCPUs (AMD EPYC).", "pydefect, finite-size charge corrections, 24 runs: 1 to 4 s each on 4 vCPUs, summing to 60 s.", "Its runs, timed or not, include those on the perfect crystal, and any on an element, but not those behind its hull of competing phases."]}}